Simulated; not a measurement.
{"formula": "YbPdAl2", "space_group": "Cmcm", "property": "Bader charges", "method": {"name": "r²SCAN, with Bader's analysis of the density", "program": "our DFT code", "known_error": "In our tests on over 100 crystals, our DFT code's and VASP's mean charges of an element differed by 0.01 e in the median, and by about 0.3 e at most, in perchlorates, where our DFT code's match a calculation with all the electrons."}, "notes": ["A Bader charge is not an oxidation state: in a salt it's usually smaller, and in an alloy it also counts how the atoms share the space.", "Our own script averages the atoms' charges, and gives any maximum of the density on a bond between two like atoms of a non-metal or metalloid to those atoms.", "Electrons between the atoms, as in an electride, count as an atom's unless the density has a maximum there.", "The values leave out spin–orbit coupling.", "The remaining notes are on the crystal's structure and ground state.", "r²SCAN binds trivalent Yb too weakly, by about 0.6 eV for each Yb atom beyond its usual error, and divalent YbCl₂ by 0.4, in our tests against measurement. It also puts Yb's filled 4f levels too high, which narrows the gap of a compound of divalent Yb or closes it."], "caution": "The crystal's structure or ground state is in some doubt; see the notes after the results.", "structure": {"cell": {"a": 4.249, "b": 10.005, "c": 7.141}, "sites": [["Yb", "4c", 0, 0.0651, 0.25], ["Pd", "4c", 0, 0.7846, 0.25], ["Al", "8f", 0, 0.3506, 0.0552]], "relaxed_in": "r²SCAN", "starting_structure": "a calculated one from the Materials Project"}, "values": {"mean_charges_e": {"Yb": 1.35, "Pd": -2.95, "Al": 0.8}, "mean_basin_volumes_Å3": {"Yb": 16.5, "Pd": 30.4, "Al": 14.5}}, "ground_state": {"method": "r²SCAN", "program": "our DFT code", "energy_above_hull_meV_per_atom": 8, "magnetic_order": "none"}, "notes_on_the_results": {"notes": ["The remaining notes are on the crystal's structure and ground state.", "Spin–orbit coupling takes the ground state's density of states at the Fermi level from 0.82 to 1.76 per eV per atom. So large a change may come from a sharp peak, and is then unreliable."]}, "run_times": {"this_property": ["Our DFT code, r²SCAN single point with Bader charges (8 atoms, 648 k-points): 35 s on 4 vCPUs (AMD EPYC)."]}}